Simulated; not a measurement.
{"formula": "Ti2CrGe6", "space_group": "C222", "property": "plasma frequency and Fermi velocity", "method": {"name": "r²SCAN", "program": "The DFT code and BoltzTraP2 26.3.1", "known_error": "In our tests on 28 metals, its plasma frequencies missed the measured ones by 13% in the median and were mostly too high, most of all in the magnets Fe and FeSn, at 1.7 and 2.6 times the measured."}, "notes": ["BoltzTraP2 interpolated the bands from 376 irreducible k-points. The sums over the Fermi surface are at 300 K, without spin–orbit coupling. The plasma frequency is Drude's, unscreened. All electrons are taken to have one mean free path λ, which isn't calculated. Correlations that make electrons heavier are left out.", "These are the figures of the magnetic order that is given, and can change much with that order.", "The remaining notes are on the crystal's structure and ground state.", "r²SCAN puts the magnetic metals Cr, Fe and Co too low in energy beside many of their compounds, so one that has been made can seem unstable, most of all where that element is among its competing phases.", "r²SCAN can give a metal moments that are too large, or that the real one lacks, and can choose the wrong order."], "structure": {"cell": {"a": 4.876, "b": 8.531, "c": 6.717}, "sites": [["Ti", "4k", 0.25, 0.25, 0.6657], ["Cr", "2a", 0, 0, 0], ["Ge", "4g", 0, 0.3293, 0], ["Ge", "8l", 0.2475, 0.418, 0.3307]], "relaxed_in": "r²SCAN", "starting_structure": "a calculated one from the Alexandria database"}, "values": {"plasma_frequency_eV": 2.88, "rms_fermi_velocity_1e5_m_per_s": 4.05, "resistivity_times_mean_free_path_1e-16_ohm_m2": 26.1, "lowest_plasma_frequency_eV": 1.5, "highest_plasma_frequency_eV": 3.52, "resistivity_times_mean_free_path_along_best_axis_1e-16_ohm_m2": 17.2, "resistivity_times_mean_free_path_along_worst_axis_1e-16_ohm_m2": 73.4}, "ground_state": {"method": "r²SCAN", "program": "dft", "energy_above_hull_meV_per_atom": 106, "magnetic_order": "antiferromagnetic"}, "notes_on_the_results": {"notes": ["The plasma frequency is 3.52 eV along b, 3.19 along a and 1.50 along c, with a root mean square of 2.88. On their own k-mesh, these sums have 0.30 states per eV and atom at the Fermi level.", "The resistivity times λ is 17.2 × 10⁻¹⁶ Ω m² along b, 23.1 along a and 73.4 along c, with a harmonic mean of 26.1."]}, "run_times": {"this_property": ["r²SCAN single point with band energies, 5 runs (18 atoms, 320 k-points, spin-polarised): from 85 s (bands at 376 k-points) to 4.7 min (bands at 320 k-points) on 16 vCPUs, summing to 15 min.", "BoltzTraP2, band interpolation and Boltzmann transport, 3 runs (18 atoms, 16 bands): from 4 s (62 irreducible k-points) to 5 s (376 irreducible k-points) on 4 vCPUs (Intel Xeon), summing to 14 s.", "Together these used 4.1 vCPU-hours."]}}